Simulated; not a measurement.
{"material": "ScZn on InAlAs₂(001)", "family": "metallic compounds on III–V and II–VI semiconductors", "design": {"semiconductor": "InAlAs2", "face": "(001)", "contact": "ScZn"}, "name": "ScZn on InAlAs₂(001)", "semiconductor": "InAlAs2", "semiconductor_face": "(001)", "contact": "ScZn", "contact_structure": "relaxed from COD 1527719", "contact_space_group": "Pm-3m", "spin": "none, so any magnetic order is left out", "terminating_element": null, "segregated_element": null, "method": "Periodic cells of alternating semiconductor and contact, each with two interfaces and its own orientation of the contact, which takes the strain. The learned potential PET-MAD chose each cell's endings and arrangement. Our DFT code then relaxed all but the semiconductor's middle in r²SCAN (PAW, 480 eV). A barrier joins r²SCAN's Fermi level to the bulk's HSE06 band edges through the electrostatic potential in that middle, with spin–orbit coupling in the valence edge. It and the interface energy are means of the cell's two interfaces. The interface energy is against the bulk semiconductor and the strained contact, whose strain energy is the learned potential's, at the chemical potentials given, which are in the middle of any range that is left free, and against the pure element for any added atoms. That with no reservoir has each cell at the potentials that favour it least, of those that the two crystals allow with the difference between the two mixed elements held as given. A relaxation has settled once its forces are under 0.12 eV/Å and the next step promises under 0.03 eV, or once they are under 0.35 eV/Å and two steps have gained under 0.03 eV.", "check_against_measurements": {"summary": "This method failed its comparison with measurements on such contacts. Against 47 published barriers of cleanly laid contacts on III–V crystals, nearly all pure metals and two on an antimony-covered face, it was 0.30 eV off (root mean square), and 0.19 eV too low on average. The difference between two contacts on one crystal was 0.22 eV off, which is worse than the 0.17 eV of predicting none, though the difference between two semiconductors under one metal did beat that. These compounds, the ordered alloys and interface energies are unchecked. So these values are this method's, and aren't known to be a real contact's.", "properties": {}}, "notes": ["arsenic's chemical potential is against its layers as r²SCAN relaxed them, which lie much further apart than in grey arsenic", "every interface is clean and at 0 K; the search lets the outer 3 to 4 Å of each crystal mix, which for a reactive metal can take up most or all of the contact, as that may be only 11 Å thick", "the search is short and can miss the lowest arrangement, and the barriers have no image lowering or band bending", "the k-mesh is shifted to leave out the zone's centre, so states at a band's very edge aren't sampled; a negative barrier means that the Fermi level lies in the band, and its size is rough", "VASP supplied the band edges' small steps from the k-mesh to the true extrema, and the spin–orbit shift", "the two mixed elements' chemical potentials differ as the energies of formation of InAs and AlAs do, or as nearly as the contact allows", "InAlAs₂ is an ordered crystal, which stands for the alloy with equal parts"], "caution": "Some of these results are doubtful; see the notes after them.", "electron_barrier_eV": 0.23, "hole_barrier_eV": 1.13, "hse06_band_gap_eV": 1.36, "interface_energy_J_per_m2": -0.46, "interface_energy_with_no_reservoir_J_per_m2": 0.08, "values_are": "means over the cells", "cells_without_a_result": 0, "barrier_standard_error_eV": 0.08, "barrier_standard_error_is": "from the 0.14 eV by which such a contact's cells usually scatter", "chemical_potentials_against_the_elements_eV": {"In": -0.37, "Al": -0.85, "As": -0.37, "Sc": -0.43, "Zn": -0.43}, "cells": [{"contact_face": "(100)", "contact_strains_percent": [-1.4, -1.4], "area_angstrom2": 86.3, "formula": "Al20As45In20Sc43Zn33", "electron_barrier_eV": 0.32, "hole_barrier_eV": 1.04, "interface_energy_J_per_m2": -0.41, "rough_electron_barriers_at_the_semiconductors_upper_and_lower_faces_from_the_field_in_its_middle_eV": [0.19, 0.45], "k_mesh": [4, 4, 1], "largest_force_eV_per_angstrom": 0.103, "relaxation_settled": true, "thickest_mixed_layer_angstrom": 3.2, "contact_atoms": 76, "contact_atoms_over_3.6_angstrom_from_the_semiconductors": 43, "structure_from_the_learned_potential": {"lattice_angstrom": [[4.156, 8.311, 0.0], [-8.311, 4.156, 0.0], [1.588, -2.338, 40.997]], "species": ["Zn", "Zn", "Zn", "Zn", "Zn", "Zn", "Zn", "Zn", "Sc", "Sc", "Sc", "Sc", "Sc", "Sc", "Sc", "Sc", "As", "As", "As", "As", "As", "Sc", "In", "In", "In", "In", "In", "As", "As", "As", "As", "As", "Al", "Al", "Al", "Al", "Al", "Zn", "As", "As", "As", "As", "As", "In", "In", "In", "In", "In", "As", "As", "As", "As", "As", "Al", "Al", "Al", "Al", "Al", "As", "As", "As", "As", "As", "In", "In", "In", "In", "In", "As", "As", "As", "As", "As", "Al", "Al", "Al", "Al", "Al", "As", "As", "As", "As", "As", "In", "In", "In", "In", "In", "As", "As", "As", "As", "As", "Al", "Al", "Al", "Sc", "Sc", "Sc", "Al", "As", "As", "As", "As", "As", "Sc", "Sc", "Sc", "Sc", "Sc", "Sc", "Al", "Sc", "Zn", "Zn", "Zn", "Zn", "Zn", "Zn", "Zn", "Zn", "Sc", "Sc", "Sc", "Sc", "Sc", "Sc", "Sc", "Sc", "Zn", "Zn", "Zn", "Zn", "Zn", "Zn", "Zn", "Zn", "Sc", "Sc", "Sc", "Sc", "Sc", "Sc", "Sc", "Sc", "Zn", "Zn", "Zn", "Zn", "Zn", "Zn", "Zn", "Zn", "Sc", "Sc", "Sc", "Sc", "Sc", "Sc", "Sc", "Sc"], "cartesian_positions_angstrom": [[1.645, 3.421, -15.546], [-0.491, 9.78, -15.508], [-5.705, 4.595, -15.44], [-2.843, 5.561, -15.429], [0.433, 6.693, -15.435], [-3.901, 8.59, -15.415], [3.495, 7.67, -15.374], [-1.816, 2.305, -15.338], [-0.552, 4.361, -14.062], [-1.639, 7.759, -13.928], [2.346, 5.592, -13.759], [-2.716, 10.863, -13.744], [0.335, 1.423, -13.41], [1.618, 8.631, -13.48], [-4.899, 6.542, -13.414], [-3.718, 3.31, -13.391], [-3.812, 8.784, -12.705], [-2.411, 5.57, -12.697], [1.059, 3.794, -12.051], [-0.478, 9.115, -12.004], [-5.918, 4.354, -11.953], [0.094, 6.371, -11.482], [3.134, 7.269, -11.409], [-1.96, 1.91, -10.659], [-6.317, 6.33, -10.096], [-1.667, 10.617, -10.162], [-2.359, 4.79, -10.12], [-0.179, 6.247, -8.764], [-4.054, 10.489, -8.872], [-3.859, 2.064, -8.514], [-0.124, 2.054, -8.624], [-4.127, 6.209, -8.67], [-4.151, 4.162, -7.215], [-4.061, 8.337, -7.41], [0.064, 0.006, -7.302], [-0.07, 4.154, -7.321], [-0.095, 8.3, -7.291], [2.047, 6.212, -7.898], [-6.23, 4.155, -5.896], [-6.203, 8.354, -6.04], [2.069, 8.25, -5.982], [-2.071, 4.17, -5.887], [-2.111, 8.324, -5.909], [-2.078, 10.389, -4.298], [-6.233, 6.233, -4.298], [2.078, 6.233, -4.298], [-2.078, 2.078, -4.298], [-2.078, 6.233, -4.298], [-4.156, 2.078, -2.695], [-4.156, 6.233, -2.695], [-4.156, 10.389, -2.695], [0.0, 2.078, -2.695], [0.0, 6.233, -2.695], [-4.156, 4.156, -1.348], [-4.156, 8.311, -1.348], [0.0, 0.0, -1.348], [0.0, 4.156, -1.348], [0.0, 8.311, -1.348], [-6.233, 4.156, 0.0], [-6.233, 8.311, 0.0], [2.078, 8.311, 0.0], [-2.078, 4.156, 0.0], [-2.078, 8.311, 0.0], [-2.078, 10.389, 1.603], [-6.233, 6.233, 1.603], [2.078, 6.233, 1.603], [-2.078, 2.078, 1.603], [-2.078, 6.233, 1.603], [-4.156, 2.078, 3.206], [-4.156, 6.233, 3.206], [-4.156, 10.389, 3.206], [0.0, 2.078, 3.206], [0.0, 6.233, 3.206], [-4.156, 4.156, 4.554], [-4.156, 8.311, 4.554], [0.0, 0.0, 4.554], [0.0, 4.156, 4.554], [0.0, 8.311, 4.554], [-6.232, 4.183, 5.922], [-6.241, 8.331, 5.947], [2.079, 8.255, 5.945], [-2.083, 4.15, 5.888], [-2.073, 8.279, 5.879], [-2.252, 10.372, 7.424], [-2.015, 2.075, 7.45], [-2.088, 6.202, 7.486], [-6.209, 6.244, 7.553], [2.091, 6.214, 7.637], [-0.116, 10.216, 8.98], [-4.099, 6.612, 9.101], [-0.067, 6.017, 9.182], [-4.124, 10.513, 9.241], [-0.0, 1.917, 9.284], [-0.451, 8.125, 10.401], [0.35, 3.994, 10.565], [-3.506, 4.854, 10.651], [-2.408, 2.13, 10.753], [-3.503, 8.564, 10.905], [-4.024, 12.332, 11.145], [-1.159, 10.716, 11.397], [-5.765, 4.866, 11.899], [1.563, 7.921, 11.899], [-5.996, 8.424, 12.104], [-2.264, 6.474, 12.507], [-0.963, 3.2, 12.696], [-3.499, 4.071, 13.404], [-1.0, 8.711, 13.389], [0.153, 5.556, 13.405], [-5.112, 10.524, 13.685], [-7.136, 6.168, 13.781], [-4.335, 7.323, 13.882], [-2.277, 11.444, 13.879], [-2.063, 1.132, 13.979], [-2.018, 6.275, 15.304], [-0.979, 3.485, 15.347], [-3.11, 9.405, 15.378], [-4.29, 2.245, 15.414], [-8.277, 4.223, 15.43], [0.937, 7.3, 15.462], [1.869, 4.355, 15.504], [-5.204, 5.154, 15.533], [-3.096, 4.263, 17.063], [-2.106, 1.183, 17.06], [0.968, 2.21, 17.086], [-6.302, 3.185, 17.123], [-1.085, 8.391, 17.05], [-0.087, 5.334, 17.198], [3.058, 6.343, 17.067], [-4.211, 7.372, 17.044], [-2.198, 6.373, 18.831], [-1.102, 3.193, 18.847], [2.056, 4.266, 18.775], [-5.217, 5.299, 18.745], [-4.186, 2.183, 18.771], [1.024, 7.434, 18.773], [-0.08, 0.11, 18.806], [-3.193, 9.417, 18.799], [-3.179, 4.258, 20.481], [-2.146, 1.147, 20.531], [1.008, 2.176, 20.454], [-6.278, 3.224, 20.48], [-1.084, 8.424, 20.456], [-0.056, 5.323, 20.475], [3.054, 6.338, 20.493], [-4.24, 7.373, 20.534], [-2.124, 6.386, 22.144], [-1.053, 3.222, 22.127], [1.973, 4.262, 22.172], [-5.286, 5.251, 22.226], [-4.281, 2.163, 22.233], [0.948, 7.402, 22.218], [-0.016, 0.1, 22.178], [-3.114, 9.484, 22.197], [-3.135, 4.258, 23.795], [-2.102, 1.163, 23.895], [0.973, 2.196, 23.864], [-6.326, 3.228, 24.056], [-1.115, 8.393, 23.968], [-0.092, 5.303, 23.871], [3.049, 6.317, 23.842], [-4.24, 7.403, 23.868]]}, "structure_relaxed_in_r2scan": {"lattice_angstrom": [[4.156, 8.311, 0.0], [-8.311, 4.156, 0.0], [1.693, -2.388, 40.998]], "species": ["Zn", "Zn", "Zn", "Zn", "Zn", "Zn", "Zn", "Zn", "Sc", "Sc", "Sc", "Sc", "Sc", "Sc", "Sc", "Sc", "As", "As", "As", "As", "As", "Sc", "In", "In", "In", "In", "In", "As", "As", "As", "As", "As", "Al", "Al", "Al", "Al", "Al", "Zn", "As", "As", "As", "As", "As", "In", "In", "In", "In", "In", "As", "As", "As", "As", "As", "Al", "Al", "Al", "Al", "Al", "As", "As", "As", "As", "As", "In", "In", "In", "In", "In", "As", "As", "As", "As", "As", "Al", "Al", "Al", "Al", "Al", "As", "As", "As", "As", "As", "In", "In", "In", "In", "In", "As", "As", "As", "As", "As", "Al", "Al", "Al", "Sc", "Sc", "Sc", "Al", "As", "As", "As", "As", "As", "Sc", "Sc", "Sc", "Sc", "Sc", "Sc", "Al", "Sc", "Zn", "Zn", "Zn", "Zn", "Zn", "Zn", "Zn", "Zn", "Sc", "Sc", "Sc", "Sc", "Sc", "Sc", "Sc", "Sc", "Zn", "Zn", "Zn", "Zn", "Zn", "Zn", "Zn", "Zn", "Sc", "Sc", "Sc", "Sc", "Sc", "Sc", "Sc", "Sc", "Zn", "Zn", "Zn", "Zn", "Zn", "Zn", "Zn", "Zn", "Sc", "Sc", "Sc", "Sc", "Sc", "Sc", "Sc", "Sc"], "cartesian_positions_angstrom": [[1.544, 3.475, -15.551], [-0.606, 9.823, -15.589], [-5.769, 4.687, -15.434], [-2.986, 5.603, -15.4], [0.35, 6.711, -15.474], [-4.002, 8.627, -15.379], [3.379, 7.69, -15.481], [-1.88, 2.435, -15.426], [-0.649, 4.426, -14.015], [-1.748, 7.766, -13.94], [2.277, 5.661, -13.754], [-2.762, 10.9, -13.751], [0.218, 1.466, -13.455], [1.389, 8.769, -13.785], [-5.02, 6.606, -13.319], [-3.827, 3.411, -13.379], [-3.868, 8.858, -12.66], [-2.51, 5.628, -12.634], [1.034, 3.835, -12.042], [-0.517, 9.226, -12.046], [-6.061, 4.345, -11.878], [0.03, 6.511, -11.508], [3.027, 7.666, -11.708], [-1.926, 2.103, -10.662], [-6.293, 6.341, -10.049], [-1.839, 10.535, -10.092], [-2.24, 4.919, -10.041], [-0.014, 6.186, -8.706], [-4.006, 10.312, -8.565], [-3.894, 2.049, -8.565], [-0.106, 2.014, -8.577], [-4.1, 6.185, -8.6], [-4.149, 4.108, -7.21], [-4.055, 8.248, -7.22], [0.044, -0.044, -7.229], [0.044, 4.114, -7.268], [0.02, 8.287, -7.284], [2.213, 6.29, -9.648], [-6.216, 4.143, -5.87], [-6.184, 8.307, -5.92], [2.096, 8.286, -5.91], [-2.04, 4.168, -5.897], [-2.012, 8.29, -5.875], [-2.078, 10.389, -4.298], [-6.233, 6.233, -4.298], [2.078, 6.233, -4.298], [-2.078, 2.078, -4.298], [-2.078, 6.233, -4.298], [-4.156, 2.078, -2.695], [-4.156, 6.233, -2.695], [-4.156, 10.389, -2.695], [0.0, 2.078, -2.695], [0.0, 6.233, -2.695], [-4.156, 4.156, -1.348], [-4.156, 8.311, -1.348], [0.0, 0.0, -1.348], [0.0, 4.156, -1.348], [0.0, 8.311, -1.348], [-6.233, 4.156, 0.0], [-6.233, 8.311, 0.0], [2.078, 8.311, 0.0], [-2.078, 4.156, 0.0], [-2.078, 8.311, 0.0], [-2.078, 10.389, 1.603], [-6.233, 6.233, 1.603], [2.078, 6.233, 1.603], [-2.078, 2.078, 1.603], [-2.078, 6.233, 1.603], [-4.156, 2.078, 3.206], [-4.156, 6.233, 3.206], [-4.156, 10.389, 3.206], [0.0, 2.078, 3.206], [0.0, 6.233, 3.206], [-4.156, 4.156, 4.554], [-4.156, 8.311, 4.554], [0.0, 0.0, 4.554], [0.0, 4.156, 4.554], [0.0, 8.311, 4.554], [-6.231, 4.172, 5.915], [-6.244, 8.325, 5.933], [2.078, 8.262, 5.927], [-2.083, 4.13, 5.883], [-2.074, 8.284, 5.878], [-2.262, 10.369, 7.445], [-2.058, 2.061, 7.475], [-2.103, 6.191, 7.474], [-6.222, 6.238, 7.543], [2.078, 6.216, 7.62], [-0.14, 10.2, 9.01], [-4.117, 6.608, 9.075], [-0.073, 6.024, 9.159], [-4.157, 10.548, 9.207], [-0.01, 1.947, 9.254], [-0.426, 8.089, 10.454], [0.333, 4.011, 10.553], [-3.471, 4.875, 10.644], [-2.41, 2.124, 10.747], [-3.486, 8.577, 10.855], [-3.958, 12.369, 11.126], [-1.219, 10.75, 11.439], [-5.709, 4.896, 11.959], [1.617, 7.92, 11.879], [-5.979, 8.454, 12.079], [-2.229, 6.5, 12.405], [-0.968, 3.226, 12.658], [-3.483, 4.088, 13.436], [-0.998, 8.724, 13.407], [0.155, 5.535, 13.438], [-5.083, 10.53, 13.685], [-7.151, 6.201, 13.779], [-4.284, 7.315, 13.848], [-2.236, 11.473, 13.923], [-2.046, 1.149, 13.952], [-1.998, 6.258, 15.309], [-0.969, 3.505, 15.34], [-3.111, 9.448, 15.383], [-4.283, 2.242, 15.426], [-8.259, 4.222, 15.44], [0.953, 7.321, 15.465], [1.895, 4.355, 15.503], [-5.231, 5.194, 15.56], [-3.082, 4.288, 17.06], [-2.089, 1.224, 17.027], [0.963, 2.24, 17.08], [-6.295, 3.192, 17.13], [-1.09, 8.372, 17.042], [-0.081, 5.334, 17.2], [3.057, 6.358, 17.07], [-4.195, 7.393, 17.026], [-2.214, 6.39, 18.814], [-1.105, 3.189, 18.837], [2.083, 4.266, 18.737], [-5.197, 5.33, 18.704], [-4.153, 2.176, 18.764], [1.043, 7.483, 18.735], [-0.103, 0.142, 18.774], [-3.191, 9.397, 18.772], [-3.2, 4.262, 20.478], [-2.143, 1.152, 20.521], [1.027, 2.177, 20.439], [-6.274, 3.228, 20.464], [-1.078, 8.452, 20.44], [-0.03, 5.347, 20.438], [3.067, 6.351, 20.474], [-4.241, 7.389, 20.513], [-2.093, 6.4, 22.123], [-1.02, 3.244, 22.103], [1.951, 4.258, 22.175], [-5.304, 5.244, 22.244], [-4.298, 2.167, 22.219], [0.929, 7.406, 22.226], [0.008, 0.126, 22.182], [-3.082, 9.486, 22.211], [-3.106, 4.276, 23.774], [-2.11, 1.191, 23.865], [0.956, 2.221, 23.885], [-6.298, 3.227, 24.024], [-1.116, 8.395, 23.961], [-0.104, 5.3, 23.879], [3.056, 6.317, 23.784], [-4.227, 7.386, 23.85]]}}, {"contact_face": "(110)", "contact_strains_percent": [-1.4, -7.0], "area_angstrom2": 86.3, "formula": "Al20As47In20Sc37Zn31", "electron_barrier_eV": 0.11, "hole_barrier_eV": 1.25, "interface_energy_J_per_m2": -0.42, "k_mesh": [4, 4, 1], "largest_force_eV_per_angstrom": 0.073, "relaxation_settled": true, "thickest_mixed_layer_angstrom": 6.0, "contact_atoms": 68, "contact_atoms_over_3.6_angstrom_from_the_semiconductors": 30, "structure_from_the_learned_potential": {"lattice_angstrom": [[4.156, 8.311, 0.0], [-8.311, 4.156, 0.0], [-0.176, 4.963, 39.27]], "species": ["Zn", "Zn", "Zn", "Sc", "Sc", "As", "Zn", "Zn", "Sc", "Sc", "Sc", "Sc", "Zn", "As", "Zn", "As", "As", "Zn", "Sc", "Sc", "Sc", "As", "Sc", "Sc", "As", "In", "In", "In", "In", "In", "Sc", "As", "As", "As", "As", "As", "Al", "Al", "Al", "Al", "Al", "As", "As", "As", "As", "As", "In", "In", "In", "In", "In", "As", "As", "As", "As", "As", "Al", "Al", "Al", "Al", "Al", "As", "As", "As", "As", "As", "In", "In", "In", "In", "In", "As", "As", "As", "As", "As", "Al", "Al", "Al", "Al", "Al", "As", "As", "As", "As", "As", "In", "In", "In", "In", "In", "As", "As", "As", "As", "As", "Al", "Al", "Al", "Al", "Al", "Sc", "As", "Sc", "As", "As", "Sc", "As", "As", "Zn", "Sc", "Sc", "Sc", "Sc", "Zn", "As", "Zn", "Zn", "Zn", "Sc", "Sc", "Zn", "Zn", "Sc", "Zn", "Sc", "Zn", "Zn", "Zn", "Sc", "Sc", "Sc", "Zn", "Sc", "Zn", "Sc", "Zn", "Sc", "Zn", "Sc", "Zn", "Sc", "Zn", "Sc", "Zn", "Sc", "Zn", "Sc", "Zn", "Sc", "Zn", "Sc", "Zn", "Sc", "Zn"], "cartesian_positions_angstrom": [[-3.849, 9.429, -15.778], [-0.56, 2.454, -15.694], [-6.415, 5.497, -15.719], [0.897, 9.767, -15.55], [3.506, 7.797, -15.216], [-3.548, 4.098, -15.547], [-1.454, 8.34, -15.502], [0.996, 6.981, -15.533], [-1.138, 5.317, -15.383], [1.786, 4.164, -15.147], [-3.852, 6.725, -14.979], [-1.781, 11.268, -14.68], [0.558, 1.303, -13.594], [-4.661, 9.547, -13.459], [2.298, 9.418, -13.182], [-0.224, 3.739, -13.325], [-1.797, 6.811, -13.172], [-5.378, 5.575, -12.934], [-2.939, 4.054, -12.812], [1.004, 6.142, -12.846], [-0.435, 9.078, -12.693], [-5.504, 3.223, -11.918], [-4.095, 11.53, -11.775], [-3.903, 7.568, -11.596], [1.633, 8.084, -11.146], [1.426, 2.89, -11.18], [-2.218, 2.402, -10.292], [-2.026, 5.477, -10.259], [-1.928, 9.304, -10.075], [2.006, 5.594, -9.993], [-6.04, 4.41, -9.492], [-4.029, 10.509, -8.78], [-4.237, 6.282, -8.771], [0.077, 2.05, -8.811], [-0.071, 10.488, -8.521], [-0.082, 6.144, -8.518], [-4.089, 4.279, -7.169], [-4.121, 8.326, -7.316], [-0.056, 0.071, -7.281], [0.063, 4.056, -7.257], [-0.024, 8.329, -7.248], [-6.26, 4.183, -5.948], [-6.178, 8.312, -5.929], [2.064, 8.309, -5.93], [-2.011, 4.136, -5.895], [-2.088, 8.311, -5.919], [-2.078, 10.389, -4.298], [-6.233, 6.233, -4.298], [2.078, 6.233, -4.298], [-2.078, 2.078, -4.298], [-2.078, 6.233, -4.298], [-4.156, 2.078, -2.695], [-4.156, 6.233, -2.695], [-4.156, 10.389, -2.695], [0.0, 2.078, -2.695], [0.0, 6.233, -2.695], [-4.156, 4.156, -1.348], [-4.156, 8.311, -1.348], [0.0, 0.0, -1.348], [0.0, 4.156, -1.348], [0.0, 8.311, -1.348], [-6.233, 4.156, 0.0], [-6.233, 8.311, 0.0], [2.078, 8.311, 0.0], [-2.078, 4.156, 0.0], [-2.078, 8.311, 0.0], [-2.078, 10.389, 1.603], [-6.233, 6.233, 1.603], [2.078, 6.233, 1.603], [-2.078, 2.078, 1.603], [-2.078, 6.233, 1.603], [-4.156, 2.078, 3.206], [-4.156, 6.233, 3.206], [-4.156, 10.389, 3.206], [0.0, 2.078, 3.206], [0.0, 6.233, 3.206], [-4.156, 4.156, 4.554], [-4.156, 8.311, 4.554], [0.0, 0.0, 4.554], [0.0, 4.156, 4.554], [0.0, 8.311, 4.554], [-6.231, 4.161, 5.952], [-6.212, 8.288, 5.909], [2.085, 8.286, 5.944], [-2.097, 4.139, 5.934], [-2.093, 8.258, 5.872], [-2.054, 10.31, 7.44], [-2.182, 6.227, 7.508], [2.237, 6.178, 7.521], [-2.076, 2.056, 7.534], [-6.22, 6.254, 7.551], [0.039, 6.453, 8.923], [-0.011, 2.324, 9.086], [-4.17, 6.404, 9.218], [-0.103, 10.33, 9.222], [-4.009, 10.283, 9.266], [-8.037, 4.266, 10.073], [-4.398, 4.209, 10.252], [0.382, 8.27, 10.515], [-0.518, 5.428, 10.996], [-4.936, 10.063, 11.641], [-1.977, 10.048, 11.755], [-2.4, 4.04, 11.733], [-0.3, 2.34, 11.771], [2.506, 8.269, 11.768], [-6.283, 4.621, 11.881], [-3.602, 6.535, 11.915], [1.424, 4.458, 12.146], [-1.144, 7.528, 12.4], [-4.149, 8.836, 13.726], [-3.641, 11.667, 13.994], [0.928, 8.629, 14.026], [-0.818, 5.2, 14.035], [-6.206, 6.759, 14.053], [-2.813, 3.278, 14.138], [-1.021, 10.565, 14.252], [1.872, 5.822, 14.295], [-0.515, 1.874, 14.49], [-3.601, 5.992, 14.645], [-2.078, 8.212, 15.464], [-4.53, 3.929, 16.326], [0.837, 3.932, 16.281], [2.784, 8.227, 16.336], [-5.045, 9.496, 16.465], [-2.085, 5.559, 16.675], [0.463, 6.66, 16.595], [0.091, 9.429, 16.762], [-2.687, 10.796, 16.741], [-4.752, 6.732, 16.77], [-1.653, 2.744, 16.684], [-7.247, 5.339, 16.7], [-1.309, 10.225, 19.116], [-3.118, 3.303, 18.905], [-3.397, 6.022, 19.143], [-1.135, 7.52, 18.634], [-4.128, 11.548, 19.01], [-5.751, 4.658, 18.882], [-6.216, 7.504, 19.003], [-3.591, 8.71, 18.618], [1.468, 8.8, 19.069], [-0.326, 1.897, 18.98], [-0.615, 4.677, 19.039], [1.838, 6.041, 18.896], [-2.331, 8.162, 21.266], [0.143, 9.449, 21.614], [-4.458, 3.958, 21.35], [-2.004, 5.341, 21.577], [-5.085, 9.484, 21.33], [-2.758, 10.96, 21.495], [-7.211, 5.308, 21.241], [-4.913, 6.73, 21.395], [0.385, 6.691, 21.198], [2.824, 8.103, 21.715], [-1.676, 2.626, 21.355], [0.855, 3.938, 21.788]]}, "structure_relaxed_in_r2scan": {"lattice_angstrom": [[4.156, 8.311, 0.0], [-8.311, 4.156, 0.0], [-0.149, 4.991, 39.232]], "species": ["Zn", "Zn", "Zn", "Sc", "Sc", "As", "Zn", "Zn", "Sc", "Sc", "Sc", "Sc", "Zn", "As", "Zn", "As", "As", "Zn", "Sc", "Sc", "Sc", "As", "Sc", "Sc", "As", "In", "In", "In", "In", "In", "Sc", "As", "As", "As", "As", "As", "Al", "Al", "Al", "Al", "Al", "As", "As", "As", "As", "As", "In", "In", "In", "In", "In", "As", "As", "As", "As", "As", "Al", "Al", "Al", "Al", "Al", "As", "As", "As", "As", "As", "In", "In", "In", "In", "In", "As", "As", "As", "As", "As", "Al", "Al", "Al", "Al", "Al", "As", "As", "As", "As", "As", "In", "In", "In", "In", "In", "As", "As", "As", "As", "As", "Al", "Al", "Al", "Al", "Al", "Sc", "As", "Sc", "As", "As", "Sc", "As", "As", "Zn", "Sc", "Sc", "Sc", "Sc", "Zn", "As", "Zn", "Zn", "Zn", "Sc", "Sc", "Zn", "Zn", "Sc", "Zn", "Sc", "Zn", "Zn", "Zn", "Sc", "Sc", "Sc", "Zn", "Sc", "Zn", "Sc", "Zn", "Sc", "Zn", "Sc", "Zn", "Sc", "Zn", "Sc", "Zn", "Sc", "Zn", "Sc", "Zn", "Sc", "Zn", "Sc", "Zn", "Sc", "Zn"], "cartesian_positions_angstrom": [[-3.885, 9.427, -15.737], [-0.589, 2.447, -15.639], [-6.433, 5.483, -15.681], [0.873, 9.745, -15.524], [3.502, 7.847, -15.212], [-3.575, 4.084, -15.495], [-1.468, 8.308, -15.5], [0.997, 6.962, -15.56], [-1.178, 5.322, -15.379], [1.739, 4.122, -15.13], [-3.855, 6.744, -14.966], [-1.81, 11.182, -14.709], [0.566, 1.325, -13.571], [-4.698, 9.527, -13.413], [2.31, 9.458, -13.149], [-0.235, 3.785, -13.288], [-1.799, 6.873, -13.209], [-5.37, 5.554, -12.919], [-2.933, 4.074, -12.761], [0.969, 6.174, -12.862], [-0.395, 9.107, -12.669], [-5.494, 3.198, -11.93], [-4.079, 11.52, -11.742], [-3.901, 7.509, -11.581], [1.674, 8.068, -11.124], [1.39, 2.805, -11.171], [-2.23, 2.419, -10.306], [-2.002, 5.516, -10.222], [-1.927, 9.249, -10.032], [2.046, 5.544, -10.027], [-6.053, 4.343, -9.463], [-4.015, 10.523, -8.75], [-4.24, 6.299, -8.73], [0.053, 2.06, -8.768], [-0.06, 10.481, -8.497], [-0.039, 6.142, -8.506], [-4.082, 4.302, -7.177], [-4.121, 8.333, -7.325], [-0.055, 0.078, -7.273], [0.069, 4.063, -7.247], [-0.019, 8.321, -7.25], [-6.247, 4.185, -5.932], [-6.172, 8.316, -5.908], [2.063, 8.31, -5.909], [-2.013, 4.141, -5.88], [-2.09, 8.309, -5.907], [-2.078, 10.389, -4.298], [-6.233, 6.233, -4.298], [2.078, 6.233, -4.298], [-2.078, 2.078, -4.298], [-2.078, 6.233, -4.298], [-4.156, 2.078, -2.695], [-4.156, 6.233, -2.695], [-4.156, 10.389, -2.695], [0.0, 2.078, -2.695], [0.0, 6.233, -2.695], [-4.156, 4.156, -1.348], [-4.156, 8.311, -1.348], [0.0, 0.0, -1.348], [0.0, 4.156, -1.348], [0.0, 8.311, -1.348], [-6.233, 4.156, 0.0], [-6.233, 8.311, 0.0], [2.078, 8.311, 0.0], [-2.078, 4.156, 0.0], [-2.078, 8.311, 0.0], [-2.078, 10.389, 1.603], [-6.233, 6.233, 1.603], [2.078, 6.233, 1.603], [-2.078, 2.078, 1.603], [-2.078, 6.233, 1.603], [-4.156, 2.078, 3.206], [-4.156, 6.233, 3.206], [-4.156, 10.389, 3.206], [0.0, 2.078, 3.206], [0.0, 6.233, 3.206], [-4.156, 4.156, 4.554], [-4.156, 8.311, 4.554], [0.0, 0.0, 4.554], [0.0, 4.156, 4.554], [0.0, 8.311, 4.554], [-6.231, 4.15, 5.929], [-6.216, 8.29, 5.9], [2.082, 8.288, 5.924], [-2.09, 4.146, 5.918], [-2.091, 8.266, 5.864], [-2.081, 10.31, 7.466], [-2.188, 6.232, 7.527], [2.22, 6.184, 7.534], [-2.064, 2.061, 7.534], [-6.219, 6.241, 7.554], [0.028, 6.462, 8.92], [-0.006, 2.301, 9.081], [-4.184, 6.389, 9.199], [-0.077, 10.348, 9.167], [-4.049, 10.27, 9.244], [-8.07, 4.243, 10.083], [-4.41, 4.197, 10.256], [0.359, 8.3, 10.505], [-0.508, 5.42, 11.0], [-4.924, 10.034, 11.718], [-1.966, 10.02, 11.853], [-2.406, 4.068, 11.697], [-0.351, 2.352, 11.806], [2.48, 8.247, 11.742], [-6.292, 4.582, 11.865], [-3.589, 6.578, 11.94], [1.427, 4.431, 12.144], [-1.126, 7.503, 12.398], [-4.144, 8.804, 13.778], [-3.606, 11.663, 14.041], [0.946, 8.594, 14.009], [-0.837, 5.236, 14.016], [-6.194, 6.684, 14.026], [-2.786, 3.23, 14.069], [-0.978, 10.526, 14.282], [1.874, 5.79, 14.258], [-0.497, 1.851, 14.484], [-3.559, 5.936, 14.622], [-2.094, 8.2, 15.52], [-4.51, 3.953, 16.315], [0.864, 3.92, 16.237], [2.757, 8.296, 16.373], [-5.045, 9.56, 16.454], [-2.061, 5.593, 16.672], [0.463, 6.655, 16.576], [0.092, 9.442, 16.722], [-2.671, 10.797, 16.728], [-4.764, 6.763, 16.7], [-1.651, 2.792, 16.645], [-7.238, 5.327, 16.706], [-1.323, 10.219, 19.124], [-3.118, 3.326, 18.917], [-3.401, 6.072, 19.076], [-1.147, 7.537, 18.592], [-4.143, 11.585, 19.023], [-5.749, 4.665, 18.895], [-6.233, 7.499, 18.969], [-3.619, 8.76, 18.639], [1.449, 8.828, 19.061], [-0.336, 1.904, 18.951], [-0.628, 4.684, 19.037], [1.842, 6.041, 18.912], [-2.332, 8.188, 21.269], [0.155, 9.442, 21.619], [-4.471, 3.934, 21.293], [-2.011, 5.347, 21.539], [-5.08, 9.481, 21.352], [-2.784, 10.979, 21.456], [-7.207, 5.34, 21.24], [-4.894, 6.725, 21.354], [0.386, 6.714, 21.209], [2.831, 8.114, 21.698], [-1.68, 2.637, 21.315], [0.832, 3.955, 21.744]]}}, {"contact_face": "(100)", "contact_strains_percent": [-7.0, -7.0], "area_angstrom2": 86.3, "formula": "Al20As44In19Sc46Zn36", "electron_barrier_eV": 0.24, "hole_barrier_eV": 1.12, "interface_energy_J_per_m2": -0.54, "rough_electron_barriers_at_the_semiconductors_upper_and_lower_faces_from_the_field_in_its_middle_eV": [0.3, 0.18], "k_mesh": [4, 4, 1], "largest_force_eV_per_angstrom": 0.053, "relaxation_settled": true, "thickest_mixed_layer_angstrom": 4.9, "contact_atoms": 82, "contact_atoms_over_3.6_angstrom_from_the_semiconductors": 44, "structure_from_the_learned_potential": {"lattice_angstrom": [[4.156, 8.311, 0.0], [-8.311, 4.156, 0.0], [-3.328, -1.469, 41.418]], "species": ["Zn", "Zn", "Zn", "Zn", "Zn", "Zn", "Zn", "Zn", "Zn", "In", "Sc", "Sc", "Sc", "Sc", "Sc", "As", "Sc", "As", "Sc", "As", "As", "In", "In", "In", "Sc", "Sc", "Sc", "As", "As", "As", "As", "As", "Al", "Al", "Al", "Al", "Al", "As", "As", "As", "As", "As", "In", "In", "In", "In", "In", "As", "As", "As", "As", "As", "Al", "Al", "Al", "Al", "Al", "As", "As", "As", "As", "As", "In", "In", "In", "In", "In", "As", "As", "As", "As", "As", "Al", "Al", "Al", "Al", "Al", "As", "As", "As", "As", "As", "In", "In", "In", "In", "In", "As", "As", "As", "As", "As", "Al", "Al", "Al", "Al", "Sc", "Sc", "As", "As", "Al", "As", "As", "Sc", "Sc", "Sc", "Sc", "Zn", "Sc", "Sc", "Sc", "Zn", "Zn", "Zn", "Zn", "Zn", "Zn", "Zn", "Zn", "As", "Sc", "Sc", "Sc", "Sc", "Sc", "Sc", "Sc", "Sc", "Sc", "Zn", "Zn", "Zn", "Zn", "Zn", "Zn", "Zn", "Zn", "Zn", "Sc", "Sc", "Sc", "Sc", "Sc", "Sc", "Sc", "Sc", "Sc", "Zn", "Zn", "Zn", "Zn", "Zn", "Zn", "Zn", "Zn", "Zn", "Sc", "Sc", "Sc", "Sc", "Sc", "Sc", "Sc", "Sc", "Sc"], "cartesian_positions_angstrom": [[-4.618, 3.384, -14.89], [-1.48, 1.418, -15.082], [-7.134, 4.113, -14.973], [-3.015, 5.55, -14.868], [-4.403, 10.076, -14.854], [-5.555, 7.001, -14.917], [1.266, 6.656, -14.751], [-0.339, 4.557, -14.754], [-2.998, 8.009, -14.308], [-0.04, 9.0, -14.355], [0.569, 2.218, -13.339], [-2.519, 3.148, -13.189], [2.825, 7.946, -12.922], [-2.135, 10.431, -12.732], [-5.887, 8.85, -12.791], [-0.41, 4.283, -12.021], [-4.674, 5.821, -12.482], [-3.242, 8.075, -11.82], [-0.829, 6.841, -12.438], [-7.339, 4.394, -11.731], [-4.255, 3.484, -11.315], [-3.452, 0.84, -11.103], [2.146, 6.237, -10.286], [-6.446, 7.227, -10.294], [-2.129, 3.947, -9.681], [-6.053, 3.908, -9.406], [-2.006, 8.417, -9.44], [-0.191, 6.28, -8.827], [-4.088, 6.096, -8.814], [-0.162, 2.186, -8.73], [0.023, 10.326, -8.531], [-3.97, 10.407, -8.689], [-4.105, 4.198, -7.128], [-4.201, 8.269, -7.289], [-0.05, 0.056, -7.316], [0.038, 4.215, -7.322], [0.047, 8.226, -7.192], [-6.267, 4.174, -5.943], [-6.243, 8.328, -5.933], [2.112, 8.296, -5.896], [-2.006, 4.161, -5.892], [-2.101, 8.292, -5.937], [-2.078, 10.389, -4.298], [-6.233, 6.233, -4.298], [2.078, 6.233, -4.298], [-2.078, 2.078, -4.298], [-2.078, 6.233, -4.298], [-4.156, 2.078, -2.695], [-4.156, 6.233, -2.695], [-4.156, 10.389, -2.695], [0.0, 2.078, -2.695], [0.0, 6.233, -2.695], [-4.156, 4.156, -1.348], [-4.156, 8.311, -1.348], [0.0, 0.0, -1.348], [0.0, 4.156, -1.348], [0.0, 8.311, -1.348], [-6.233, 4.156, 0.0], [-6.233, 8.311, 0.0], [2.078, 8.311, 0.0], [-2.078, 4.156, 0.0], [-2.078, 8.311, 0.0], [-2.078, 10.389, 1.603], [-6.233, 6.233, 1.603], [2.078, 6.233, 1.603], [-2.078, 2.078, 1.603], [-2.078, 6.233, 1.603], [-4.156, 2.078, 3.206], [-4.156, 6.233, 3.206], [-4.156, 10.389, 3.206], [0.0, 2.078, 3.206], [0.0, 6.233, 3.206], [-4.156, 4.156, 4.554], [-4.156, 8.311, 4.554], [0.0, 0.0, 4.554], [0.0, 4.156, 4.554], [0.0, 8.311, 4.554], [-6.229, 4.205, 5.903], [-6.243, 8.23, 5.932], [2.079, 8.329, 5.906], [-2.06, 4.179, 5.926], [-2.094, 8.301, 5.91], [1.986, 6.197, 7.422], [-2.243, 10.425, 7.43], [-1.948, 2.108, 7.518], [-1.993, 6.252, 7.55], [-6.236, 6.193, 7.633], [-0.052, 10.209, 8.828], [-4.333, 10.459, 9.062], [-4.073, 6.274, 9.253], [0.05, 2.076, 9.319], [0.09, 6.05, 9.339], [-4.144, 3.945, 10.094], [0.648, 8.348, 10.275], [3.37, 8.321, 10.477], [0.338, 3.906, 11.052], [-1.933, 6.137, 11.147], [-3.31, 9.801, 11.308], [-2.266, 3.464, 11.571], [-6.019, 3.897, 11.581], [-4.801, 7.152, 11.664], [-0.925, 8.604, 12.235], [3.655, 7.386, 12.949], [1.689, 9.336, 13.028], [-7.232, 5.729, 13.137], [2.244, 4.916, 13.395], [-4.155, 4.752, 13.376], [-0.2, 6.55, 13.684], [-2.996, 7.648, 13.741], [-1.018, 3.907, 13.757], [-1.834, 10.729, 13.821], [2.112, 7.253, 15.15], [-5.082, 6.839, 15.322], [-3.372, 2.75, 15.279], [-3.91, 9.771, 15.343], [-0.738, 1.423, 15.4], [-0.467, 8.592, 15.222], [-2.325, 5.593, 15.375], [-6.36, 4.477, 15.534], [0.866, 3.792, 15.526], [0.003, 6.264, 16.716], [-5.655, 9.038, 17.263], [-2.801, 7.759, 17.046], [-1.388, 3.548, 17.272], [-6.973, 6.233, 17.557], [-4.163, 4.888, 17.208], [1.362, 9.068, 17.259], [-4.25, 11.801, 17.303], [-1.466, 10.456, 17.086], [-0.74, 8.268, 18.976], [1.822, 6.927, 19.05], [-3.466, 9.683, 19.037], [-1.984, 5.745, 18.964], [0.57, 4.448, 19.116], [-4.739, 7.05, 19.038], [-3.565, 2.779, 19.029], [-0.847, 1.442, 19.106], [-6.219, 4.065, 19.073], [-0.12, 6.334, 21.077], [-5.585, 9.059, 20.896], [-2.789, 7.676, 20.945], [-1.45, 3.545, 20.861], [-6.975, 6.303, 20.838], [-4.178, 4.915, 20.782], [1.324, 9.057, 20.908], [-4.214, 11.835, 20.84], [-1.442, 10.394, 20.934], [-0.584, 8.511, 22.776], [2.065, 6.893, 22.789], [-3.603, 9.812, 22.754], [-2.282, 5.427, 22.785], [0.691, 4.198, 22.745], [-4.928, 6.922, 22.734], [-3.567, 2.944, 22.792], [-0.803, 1.48, 22.672], [-6.16, 4.24, 22.73], [-0.027, 6.216, 24.517], [-5.474, 8.788, 24.871], [-2.659, 7.716, 24.238], [-1.51, 3.476, 24.649], [-7.091, 6.269, 24.454], [-4.29, 5.205, 24.947], [1.359, 9.091, 24.66], [-4.251, 11.861, 24.472], [-1.414, 10.526, 24.662]]}, "structure_relaxed_in_r2scan": {"lattice_angstrom": [[4.156, 8.311, 0.0], [-8.311, 4.156, 0.0], [-3.289, -1.478, 41.578]], "species": ["Zn", "Zn", "Zn", "Zn", "Zn", "Zn", "Zn", "Zn", "Zn", "In", "Sc", "Sc", "Sc", "Sc", "Sc", "As", "Sc", "As", "Sc", "As", "As", "In", "In", "In", "Sc", "Sc", "Sc", "As", "As", "As", "As", "As", "Al", "Al", "Al", "Al", "Al", "As", "As", "As", "As", "As", "In", "In", "In", "In", "In", "As", "As", "As", "As", "As", "Al", "Al", "Al", "Al", "Al", "As", "As", "As", "As", "As", "In", "In", "In", "In", "In", "As", "As", "As", "As", "As", "Al", "Al", "Al", "Al", "Al", "As", "As", "As", "As", "As", "In", "In", "In", "In", "In", "As", "As", "As", "As", "As", "Al", "Al", "Al", "Al", "Sc", "Sc", "As", "As", "Al", "As", "As", "Sc", "Sc", "Sc", "Sc", "Zn", "Sc", "Sc", "Sc", "Zn", "Zn", "Zn", "Zn", "Zn", "Zn", "Zn", "Zn", "As", "Sc", "Sc", "Sc", "Sc", "Sc", "Sc", "Sc", "Sc", "Sc", "Zn", "Zn", "Zn", "Zn", "Zn", "Zn", "Zn", "Zn", "Zn", "Sc", "Sc", "Sc", "Sc", "Sc", "Sc", "Sc", "Sc", "Sc", "Zn", "Zn", "Zn", "Zn", "Zn", "Zn", "Zn", "Zn", "Zn", "Sc", "Sc", "Sc", "Sc", "Sc", "Sc", "Sc", "Sc", "Sc"], "cartesian_positions_angstrom": [[-4.605, 3.351, -14.952], [-1.468, 1.424, -15.092], [-7.154, 4.143, -15.012], [-3.018, 5.541, -14.908], [-4.466, 10.118, -14.852], [-5.68, 7.056, -14.965], [1.252, 6.629, -14.766], [-0.31, 4.488, -14.9], [-3.087, 8.024, -14.369], [-0.005, 9.01, -14.366], [0.524, 2.219, -13.28], [-2.492, 3.225, -13.243], [2.815, 7.914, -12.918], [-2.188, 10.396, -12.781], [-5.906, 8.854, -12.743], [-0.435, 4.284, -11.92], [-4.72, 5.772, -12.602], [-3.305, 8.03, -11.858], [-1.026, 6.717, -12.742], [-7.361, 4.336, -11.746], [-4.28, 3.422, -11.405], [-3.583, 0.722, -11.219], [2.096, 6.234, -10.231], [-6.385, 7.243, -10.281], [-2.137, 3.784, -9.766], [-6.021, 3.9, -9.478], [-2.015, 8.338, -9.511], [-0.159, 6.296, -8.708], [-4.06, 6.088, -8.771], [-0.118, 2.16, -8.705], [0.026, 10.361, -8.531], [-3.939, 10.401, -8.687], [-4.102, 4.183, -7.101], [-4.181, 8.262, -7.284], [-0.032, 0.036, -7.297], [0.056, 4.203, -7.288], [0.062, 8.268, -7.166], [-6.257, 4.176, -5.908], [-6.215, 8.325, -5.909], [2.125, 8.301, -5.874], [-1.999, 4.158, -5.868], [-2.087, 8.299, -5.913], [-2.078, 10.389, -4.298], [-6.233, 6.233, -4.298], [2.078, 6.233, -4.298], [-2.078, 2.078, -4.298], [-2.078, 6.233, -4.298], [-4.156, 2.078, -2.695], [-4.156, 6.233, -2.695], [-4.156, 10.389, -2.695], [0.0, 2.078, -2.695], [0.0, 6.233, -2.695], [-4.156, 4.156, -1.348], [-4.156, 8.311, -1.348], [0.0, 0.0, -1.348], [0.0, 4.156, -1.348], [0.0, 8.311, -1.348], [-6.233, 4.156, 0.0], [-6.233, 8.311, 0.0], [2.078, 8.311, 0.0], [-2.078, 4.156, 0.0], [-2.078, 8.311, 0.0], [-2.078, 10.389, 1.603], [-6.233, 6.233, 1.603], [2.078, 6.233, 1.603], [-2.078, 2.078, 1.603], [-2.078, 6.233, 1.603], [-4.156, 2.078, 3.206], [-4.156, 6.233, 3.206], [-4.156, 10.389, 3.206], [0.0, 2.078, 3.206], [0.0, 6.233, 3.206], [-4.156, 4.156, 4.554], [-4.156, 8.311, 4.554], [0.0, 0.0, 4.554], [0.0, 4.156, 4.554], [0.0, 8.311, 4.554], [-6.233, 4.195, 5.881], [-6.241, 8.223, 5.914], [2.083, 8.325, 5.898], [-2.063, 4.201, 5.906], [-2.094, 8.3, 5.898], [2.008, 6.184, 7.419], [-2.239, 10.421, 7.43], [-1.944, 2.127, 7.493], [-1.996, 6.262, 7.56], [-6.259, 6.172, 7.616], [-0.042, 10.216, 8.795], [-4.312, 10.443, 9.052], [-4.097, 6.247, 9.207], [0.034, 2.084, 9.289], [0.092, 6.041, 9.279], [-4.136, 3.943, 10.08], [0.622, 8.325, 10.228], [3.348, 8.317, 10.428], [0.377, 3.898, 11.058], [-1.912, 6.155, 11.118], [-3.368, 9.863, 11.382], [-2.22, 3.475, 11.508], [-6.024, 3.918, 11.568], [-4.788, 7.181, 11.574], [-0.935, 8.588, 12.201], [3.586, 7.471, 12.901], [1.638, 9.408, 13.007], [-7.24, 5.725, 13.206], [2.215, 4.913, 13.368], [-4.11, 4.762, 13.262], [-0.208, 6.552, 13.636], [-3.028, 7.637, 13.679], [-1.02, 3.918, 13.736], [-1.764, 10.712, 13.789], [2.09, 7.292, 15.095], [-5.067, 6.808, 15.298], [-3.39, 2.8, 15.243], [-3.915, 9.763, 15.184], [-0.828, 1.415, 15.344], [-0.471, 8.571, 15.221], [-2.337, 5.606, 15.327], [-6.272, 4.453, 15.51], [0.866, 3.807, 15.482], [0.007, 6.249, 16.711], [-5.628, 9.034, 17.179], [-2.801, 7.779, 17.007], [-1.365, 3.551, 17.239], [-6.987, 6.237, 17.494], [-4.146, 4.912, 17.213], [1.365, 9.079, 17.23], [-4.251, 11.805, 17.166], [-1.452, 10.466, 17.092], [-0.752, 8.291, 18.984], [1.919, 6.936, 19.029], [-3.494, 9.704, 19.014], [-2.002, 5.743, 18.969], [0.623, 4.428, 19.082], [-4.762, 7.082, 19.047], [-3.553, 2.791, 19.072], [-0.824, 1.406, 19.106], [-6.249, 4.088, 19.087], [-0.082, 6.333, 21.017], [-5.574, 9.071, 21.0], [-2.803, 7.686, 20.964], [-1.44, 3.541, 20.86], [-6.956, 6.323, 20.849], [-4.187, 4.925, 20.856], [1.328, 9.056, 20.955], [-4.208, 11.833, 20.892], [-1.433, 10.395, 20.95], [-0.614, 8.472, 22.804], [2.06, 6.935, 22.857], [-3.575, 9.826, 22.836], [-2.217, 5.456, 22.811], [0.662, 4.189, 22.793], [-4.934, 6.931, 22.858], [-3.544, 2.934, 22.864], [-0.777, 1.481, 22.726], [-6.207, 4.236, 22.76], [0.006, 6.223, 24.623], [-5.475, 8.766, 25.023], [-2.665, 7.709, 24.372], [-1.489, 3.504, 24.712], [-7.089, 6.256, 24.55], [-4.262, 5.191, 25.025], [1.339, 9.097, 24.73], [-4.275, 11.85, 24.631], [-1.423, 10.524, 24.715]]}}], "notes_on_the_results": {"notes": ["in cells 1, 2 and 3 the two interfaces together are rich in the semiconductor's anions, as the search could choose among a face's endings and add atoms; a real contact with fewer to draw on could have another barrier", "in all of its cells the two crystals have mixed, so the interface isn't abrupt: the barrier there is that of the mixed layer found, and not of the contact's own crystal and face, and the interface energy includes the heat of that reaction, as far as this thin cell and short search let it go", "the search could add or remove atoms at the chemical potentials given, as if from a reservoir, and the interface energy includes what that gained; had the two crystals been their only source, with pure elements left over or the alloy's proportions shifted, the same cells would give 0.08 J/m², or less if those elements reacted in turn", "along (001) this ordered alloy is a stack of pure planes, and the search tried only three of each face's four endings, so which parent compound's layer meets the contact, and a surplus of up to a plane, may come from that limit or from only a slight preference"]}, "run_times": ["structure search with the learned potential PET-MAD, 4 runs (151 to 165 atoms): 481 to 1,100 s each on 16 vCPUs (AMD EPYC, Intel Xeon).", "r²SCAN relaxation in our DFT code, 3 runs (155 to 165 atoms): 140 to 326 s each on 16 vCPUs (AMD EPYC, Intel Xeon).", "r²SCAN single point in our DFT code (161 atoms): 444 s on 60 vCPUs (AMD EPYC).", "r²SCAN single point in our DFT code, 2 runs (155 to 165 atoms): 139 to 199 s each on 60 vCPUs (AMD EPYC)."]}